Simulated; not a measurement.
{"formula": "CaCd2", "space_group": "Imma", "property": "Raman spectrum", "method": {"name": "harmonic modes at Γ, from force constants by perturbation theory in r²SCAN", "program": "The DFT code, with our own scripts for the modes and their symmetries", "known_error": "In our tests on 8 metals, half of 23 measured Raman lines were met within 2.1%, but three were 13 to 15% off."}, "notes": ["The lines' areas aren't calculated.", "The k-points can move a metal's low modes far: in our tests a denser mesh raised one by half in one metal, and made a large imaginary one real in another."], "caution": "Some of these results are doubtful; see the notes after them.", "structure": {"cell": {"a": 4.934, "b": 7.565, "c": 8.39}, "sites": [["Ca", "4e", 0, 0.25, 0.0404], ["Cd", "8h", 0, 0.0473, 0.6649]], "relaxed_in": "r²SCAN", "starting_structure": "a calculated one from the Materials Project"}, "values": {"lines_allowed_by_symmetry": 9, "strongest_line_cm-1": null, "strongest_line_percent_of_area": null, "strongest_line_efficiency_1e-9_per_cm_per_sr": null, "total_efficiency_1e-9_per_cm_per_sr": null, "lines": [{"frequency_cm-1": 59, "symmetry": "B1g", "kinetic_energy_and_motion": "Cd 100%"}, {"frequency_cm-1": 59, "symmetry": "Ag", "kinetic_energy_and_motion": "Cd 82%, Ca 18%"}, {"frequency_cm-1": 64, "symmetry": "B3g", "kinetic_energy_and_motion": "Cd 100%"}, {"frequency_cm-1": 107, "symmetry": "B3g", "kinetic_energy_and_motion": "Cd 92%"}, {"frequency_cm-1": 123, "symmetry": "B2g", "kinetic_energy_and_motion": "Ca 70%, Cd 30%"}, {"frequency_cm-1": 131, "symmetry": "Ag", "kinetic_energy_and_motion": "Cd 100%"}, {"frequency_cm-1": 143, "symmetry": "Ag", "kinetic_energy_and_motion": "Ca 82%, Cd 18%"}, {"frequency_cm-1": 144, "symmetry": "B2g", "kinetic_energy_and_motion": "Cd 70%, Ca 30%"}, {"frequency_cm-1": 174, "symmetry": "B3g", "kinetic_energy_and_motion": "Ca 91%"}], "optical_modes_by_where_symmetry_allows_them": {"Raman": "3Ag + B1g + 2B2g + 3B3g", "infrared": "2B1u + 2B2u + B3u", "neither Raman nor infrared": "Au"}}, "ground_state": {"method": "r²SCAN", "program": "dft", "energy_above_hull_meV_per_atom": 0, "magnetic_order": "none"}, "notes_on_the_results": {"notes": ["In r²SCAN the crystal has no gap, so any laser would be in resonance.", "A separate calculation of its harmonic spectrum, by frozen waves, found no imaginary mode at its own wavevectors."]}, "run_times": {"this_property": ["r²SCAN DFPT Γ-point phonons with their ground state (6 atoms, 576 k-points): 8.7 min on 16 vCPUs (Intel Xeon)."]}}